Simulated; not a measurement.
{"fragment": "HCOOH", "formula": "CH2O2", "covered_by": "CO*, 10 in the cell, or 9.4 a nm²", "face": "Rh(211)", "about": "Part of a network of reactions for the thermal atomic layer deposition of Rh on itself. The slab was cut from the crystal at rev-vdW-DF2's lattice (a = 3.811 Å), and is 8.4 Å thick, with its lowest 50% of atoms held. It has (111) terraces three atoms wide, between (100) steps. In rev-vdW-DF2's tests of this slab with Cl, CO and an adatom, a finer k-mesh than the energies' moved an energy of adsorption by up to 0.02 eV (1.3%), a wider cell (where the site was the same) by 0.006 eV (0.4%), and more held layers by 0.03 eV (1.7%), where the percentages are of those energies' mean size. The clean slab has no moment in rev-vdW-DF2, but r²SCAN+rVV10 has a magnetic state that is 2 meV an atom lower, which isn't used.", "method": "Plane-wave PAW DFT in our DFT code. rev-vdW-DF2 made the structures and vibrations, from starts that learned potentials proposed, and r²SCAN+rVV10, optB88-vdW and RPBE are single points on those structures. optB88-vdW is close kin to rev-vdW-DF2, so their agreement shows little. RPBE has no dispersion, so it binds large fragments too weakly, to the slab and to each other. A star marks what is adsorbed. Energies are electronic, with no zero-point energy unless they say so. PET-MAD ran with D3 dispersion. The slab is Rh72, with its lowest 36 atoms held, in a cell of 1.07 nm² by 25 Å, with a dipole correction. Its k-mesh is 2×2 shifted for structures and 3×3 for energies, which are extrapolated from a Gaussian smearing of 0.2 eV. Each energy had a search for lower electronic states. rev-vdW-DF2's also tested for a magnet, and the other methods have spin only where it found one. In a bond or a structure the slab's atoms are marked (s) and the layer's (l), and z is from the slab's highest atom under the layer alone. Atoms count as bonded within 1.22 times the sum of their covalent radii plus 0.1 Å, and hollows of different stacking aren't told apart. Wavenumbers are with the slab held still, so by the reduced mass the stretch of a bond to one of its atoms is too low, by up to about half where that atom is much the lighter. The layer is held still too, so the stretch of a heavy atom's bond to one of its light atoms can be several times too low. The layer's copies are spectators, and whatever the equation names is added to them. Every structure has that same count, which stay whole on the slab but are arranged anew, and its energy is taken against the layer alone, as its own search arranged it, which needn't be the lowest way. What is added can squeeze the spectators into the rest of a small cell, which can cost more than on a wide face at this coverage. Only a metal atom that is added, bare or in a complex, may bond to spectators, and not if one of its ligands is their like. Any other bond to one counts as another species, and so as another step. Whether such a layer would form, or last at a process's temperature, isn't tested here.", "the_layer_alone_in_rev-vdW-DF2": {"copies_by_their_bonds": {"C to 2 Rh": 7, "C to 1 Rh": 2, "C to 3 Rh": 1}}, "known_errors": ["Against 9 binding energies of H, O and small molecules on Ru, Rh and Ir, derived from measurements, the mean absolute error was 0.33 eV (29% of the mean size) in rev-vdW-DF2, 0.49 (43%) in r²SCAN+rVV10, 0.33 (29%) in optB88-vdW and 0.29 (25%) in RPBE. In rev-vdW-DF2, all of them were too strong. RPBE's error is mostly that of NH₃ and two alkanes, which it binds too weakly or not at all. In rev-vdW-DF2, 7 differences between them of over 0.2 eV (0.61 on average) were 25% off, and 100% had the right sign. So rev-vdW-DF2 missed our pass mark (0.2 eV and 25%, with differences under 50% off and 85% right in sign). Trends between faces are barely tested. No measured case had a halogen, a precursor or a large ligand, or was on Mo or a compound.", "That check is of clean faces. Among spectators only two values were checked, water's binding among O on Ru and CO's barrier to burning among O on Rh (with 0.44 of a layer, against the measured 0.5), and the mean absolute error was 0.18 eV (20% of the mean size) in rev-vdW-DF2, 0.33 (37%) in r²SCAN+rVV10, 0.18 (21%) in optB88-vdW and 0.27 (30%) in RPBE. These are too few for a pass.", "A lower arrangement may exist. A fragment that is no step's reactant has seldom had such a start.", "Of 161 random states and tops on covered faces, a search twice as long from another seed found one lower by over 0.1 eV for 29 (18%), by 1.12 eV at most, and only a higher one for 25. It found one for 1 of the 2 that had none.", "In 14 random cases with no spin in the narrower cells, VASP's r²SCAN+rVV10 gave the saddles' heights over their two ends within 0.008 eV of this program's on average (1.0% of their mean size), and 0.04 eV at worst."], "search": "The learned potential PET-MAD relaxed 68 starts, and then 32 changes to the lowest. Some were set aside, as it left the surface (1 start). Another learned potential relaxed the lowest again. DFT relaxed 5 of the proposed structures.", "reaction": "HCOOH(g) → HCOOH*", "its_energy_eV": {"covered": {"rev-vdW-DF2": -0.75, "r²SCAN+rVV10": -1.02, "optB88-vdW": -0.78, "RPBE": 0.36, "range": "1.38 eV, 190% of their mean size (0.27 eV without RPBE)", "signs": "differ, but only by RPBE's"}, "clean": {"rev-vdW-DF2": -1.0, "r²SCAN+rVV10": -1.19, "optB88-vdW": -1.03, "RPBE": -0.38}}, "rise_from_the_clean_face_eV": {"rev-vdW-DF2": 0.24, "r²SCAN+rVV10": 0.17, "optB88-vdW": 0.24, "RPBE": 0.74, "range": "0.57 eV, 164% of their mean size (0.07 eV without RPBE)", "signs": "agree"}, "in_rev-vdW-DF2": {"bonded": "O to 1 Rh", "bonded_on_the_clean_face": "O to 1 Rh", "bonds_to_the_slab_Å": {"O1–Rh(s)": [2.22]}, "own_bonds_Å": {"O1–C2": 1.24, "C2–H3": 1.1, "C2–O4": 1.31, "O4–H5": 0.99}, "bader_charge_e": 0.08, "bader_charges_e": {"O1": -1.17, "C2": 1.58, "H3": 0.13, "O4": -1.08, "H5": 0.62}, "work_function_eV": {"the_layer_alone": 6.87, "with_it": 6.58}, "wavenumbers_cm-1": "85 100 113 125 158 166 643 789 1011 1194 1340 1364 1613 3017 3327", "to_the_nearest_spectators_Å": ["H5–O(l) 1.91", "H3–O(l) 2.57", "C2–O(l) 2.86"], "structure_Å": "O1 0.00 0.00 1.21; C2 -0.05 0.05 2.45; H3 -0.60 0.82 3.01; O4 0.55 -0.81 3.22; H5 1.07 -1.46 2.67; Rh(s) 0.02 0.88 -0.83; O(l) 2.07 -2.51 1.44; O(l) -2.58 2.25 2.19; O(l) -2.16 -1.87 2.53"}, "run_times": ["a search for a fragment's layers with the learned potential PET-MAD (116 atoms): 4,606 s on 16 vCPUs (AMD EPYC).", "anneals by molecular dynamics, and relaxations with a learned potential, and not DFT (92 atoms): 106 s on one shared H100.", "relaxations with a learned potential, and not DFT, 2 runs (92 to 97 atoms): 2 s each on one shared H100.", "rev-vdW-DF2 relaxation of a slab in our DFT code, 9 runs (92 to 97 atoms): 141 to 349 s each on 16 vCPUs (AMD EPYC, Intel Xeon).", "rev-vdW-DF2 single point on a slab in our DFT code, with a search for lower electronic states, 4 runs (92 to 97 atoms): 31 to 668 s each on 16 vCPUs (AMD EPYC).", "a search for a fragment's poses with the learned potential PET-MAD (77 atoms): 394 s on 16 vCPUs (AMD EPYC).", "a search for a fragment's poses among spectators with the learned potential PET-MAD (97 atoms): 627 s on 16 vCPUs (AMD EPYC).", "r²SCAN+rVV10 single point on a slab in our DFT code, with a search for lower electronic states, 2 runs (92 to 97 atoms): 157 to 217 s each on 16 vCPUs (AMD EPYC).", "optB88-vdW single point on a slab in our DFT code, with a search for lower electronic states, 2 runs (92 to 97 atoms): 65 to 137 s each on 16 vCPUs (AMD EPYC, Intel Xeon).", "RPBE single point on a slab in our DFT code, with a search for lower electronic states, 2 runs (92 to 97 atoms): 41 to 92 s each on 16 vCPUs (AMD EPYC).", "rev-vdW-DF2 force constants of an adsorbate by finite differences in our DFT code (97 atoms): 858 s on 16 vCPUs (Intel Xeon)."]}